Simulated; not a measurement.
{"formula": "Mg4ZnGa", "space_group": "P4/mmm", "property": "relaxed structure and formation energy", "method": {"name": "r²SCAN", "program": "dft", "known_error": "On alloys and other crystals with few anions or none in our tests, it missed measured formation enthalpies by 0.05 eV per atom and volumes by 1.5% on average. Its competing phases and elements may have used any of our builds. Put on one zero, their energies agreed within 0.13 meV per atom in nine of ten, but about one magnetic run in fifty ended in another state."}, "notes": ["The hull is built from a list of measured and predicted phases of these elements, in the same method. Most of those were relaxed by a learned potential and then loosely by DFT, which in a few left the potential's cell as it was.", "The states at the Fermi level are averaged over about 0.1 eV.", "A label such as Mg1 counts that element's sites, in the structure's order.", "The formation energy is relative to hcp Mg, hcp Zn and α-Ga.", "Our list of phases has no other structure of this formula, so none was compared."], "values": {"formation_energy_eV_per_atom": -0.057, "energy_above_hull_meV_per_atom": 67, "cohesive_energy_eV_per_atom": 1.92, "band_gap_eV": 0.0, "states_at_fermi_level_per_eV_per_atom": 0.31, "unenhanced_sommerfeld_coefficient_mJ_per_K2_per_mol_of_atoms": 0.72, "density_g_per_cm3": 3.28, "volume_Å3_per_atom": 19.62, "magnetic_order": "none", "dimensions_of_bonding": 3, "is_polar": false, "nearest_neighbours_Å": {"Mg–Zn": 2.83, "Mg–Ga": 2.88}, "neighbours": {"Mg1": "4 Ga at 2.88 Å and 8 Mg (4 at 3.17 and 4 at 3.26 Å)", "Mg2": "4 Zn at 2.83 Å and 9 Mg (4 at 3.17, 4 at 3.26 and 1 at 3.28 Å)", "Zn": "8 Mg at 2.83 Å and 4 Zn at 3.26 Å [distorted cuboctahedron]", "Ga": "8 Mg at 2.88 Å and 4 Ga at 3.26 Å [distorted cuboctahedron]"}, "lowest_mixture_of_other_formulas": [{"formula": "Mg5Ga2", "space_group": "Ibam", "share_of_atoms": 0.583, "formation_energy_eV_per_atom": -0.142, "structure_is_from": "the Materials Project"}, {"formula": "MgZn2", "space_group": "P6_3/mmc", "share_of_atoms": 0.25, "formation_energy_eV_per_atom": -0.165, "structure_is_from": "the Materials Project"}, {"formula": "Mg", "share_of_atoms": 0.167}], "energy_above_that_mixture_meV_per_atom": 67}, "structure": {"cell": {"a": 3.26, "c": 11.079}, "sites": [["Mg", "2g", 0, 0, 0.3446], ["Mg", "2h", 0.5, 0.5, 0.1482], ["Zn", "1a", 0, 0, 0], ["Ga", "1d", 0.5, 0.5, 0.5]], "relaxed_in": "r²SCAN", "before_relaxation": {"source": "a calculated one from the Alexandria database", "space_group": "P4/mmm", "cell": {"a": 3.12, "c": 12.384}, "sites": [["Mg", "2g", 0, 0, 0.3355], ["Mg", "2h", 0.5, 0.5, 0.1467], ["Zn", "1a", 0, 0, 0], ["Ga", "1d", 0.5, 0.5, 0.5]]}}, "notes_on_the_results": {"notes": ["DFT reaches this structure both by itself and after a learned potential has taken the relaxation's first steps. No distortion of lower symmetry was looked for, except any that an order of spins or orbitals brings, so the crystal may be unstable against one.", "No moments survive from a start with parallel spins."]}, "run_times": {"relaxation_and_ground_state": ["The learned potential PET-MAD, first guess at the structure, which DFT may not use (6 atoms): 12 s on 4 vCPUs (AMD EPYC).", "r²SCAN single point, 5 runs (6 atoms): from 3 s (256 k-points, light settings) to 12 s (72 k-points, spin-polarised) on 4 vCPUs, summing to 30 s.", "r²SCAN relaxation, 3 runs (6 atoms): from 4 s (144 k-points, 2 steps) to 5 s (144 k-points, 7 steps) on 4 vCPUs (AMD EPYC), summing to 14 s.", "r²SCAN relaxation (6 atoms, 726 k-points, 7 steps): 10 s on 16 vCPUs (Intel Xeon).", "r²SCAN single point with band energies (6 atoms, 392 k-points, bands at 198 k-points): 8 s on 4 vCPUs (AMD EPYC).", "Together these used 6.9 vCPU-minutes."]}}